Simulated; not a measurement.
{"subject": "A step of wet etching: the Si–H bond of SiH(GeH₃)₂–H, attacked in water by H₂O₂ with HF, as an oxidant, with 3 further water molecules", "context": "The cluster is a free molecule that stands for one site of SiGe, with no lattice to hold it. The etchant is met in mixtures of HF and H₂O₂. Clusters and etchants are crossed systematically, so this needn't be a workable etch, and one step's rate isn't a film's etch rate.", "cluster_smiles": "[GeH3][SiH:1]([GeH3])[H:2]", "etchant_smiles": "[OH:3][OH:4].F", "numbered_atoms": "1 is the centre, 2 leaves it, and 3 or an atom like it attacks, and parts from 4. Protons on N, O, S and halogens are free to move, so the names are of the starting forms.", "total_charge": 0, "method": {"search": "A learned potential (OrbMol-v2), with a correction for the solvent that we fitted to DFT, searched at random for the complexes, intermediates and saddles, with protons passing directly or by way of the other molecules. It kept only paths on which the named etchant breaks the named bond, though a water may bind the centre too, and which leave the cluster's other bonds whole. So an attack by another of the molecules, on another bond or on a capping group may be faster. Most of that search ran on a quicker network that we taught to copy the potential, which then refined the lowest. A further search sought only a 1,2-shift, in which the oxidant's O binds one end of the bond, and the other end moves on to it as the oxidant splits. All structures are closed shells, so no path by way of radicals, or of the solid's own electrons and holes, was searched.", "structures_and_vibrations": "B3LYP-D4 in PySCF, in a C-PCM continuum of water with SMD's radii (but at least 2 Å for metals), then converged the lowest candidates, followed each saddle downhill to both its ends by relaxations in short steps, and gave the vibrations, by differences of its forces. Its basis is def2-SVP on H to F, and def2-TZVP on heavier atoms without the main groups' f functions, with diffuse functions on N, chalcogens and halogens. Every structure, vibration and energy here is from DFT or beyond. ", "energies": "Final energies are single points by PySCF, in the def2-TZVPD basis with density fitting, in SMD's continuum of water at 25 °C, with SMD18's radii for Br and I and at least 2 Å for each metal. Elements past Kr have def2's scalar-relativistic core potentials, and there is no other relativity, no spin–orbit coupling and no counterpoise correction. The second continuum is C-PCM, with 1.2 times the van der Waals radii (1.32 Å for H, and at least 2.4 Å for metals) and no surface tensions. The values in a vacuum are on the same structures. There most ions with two or more negative charges don't bind their last electrons, which only the basis holds in. CCSD(T) is a composite estimate of its basis limit in a vacuum, with ωB97M-V's solvation energy added: Hartree–Fock in quadruple zeta, MP2's correlation extrapolated from triple and quadruple zeta (both by PySCF), and Psi4's DLPNO-CCSD(T) less its local MP2 in triple zeta, with its normal cut-offs, but for a tight one on pairs and looser ones on triples. The bases are jun-cc-pV(n+d)Z for H, B to F and Al to Cl, cc-pwCVnZ for the d block, and aug-cc-pwCVnZ less its highest diffuse shell for the heavier p block, with core potentials from Cu on. The d block's outer cores and the heavier p block's d shells are correlated, and other cores are frozen. On 14 small reactions of ours, the local approximation was 0.014 eV (0.6% of their mean size) from canonical CCSD(T) on average, and at most 0.04 eV (3%), and bound every complex a little too weakly.", "charges_and_bond_orders": "Charges, Wiberg's bond orders (both in intrinsic atomic orbitals) and frontier levels are ωB97M-V's in SMD. Atoms are numbered by their lines in that point's own structure, and angles are in degrees.", "free_energies": "A free energy adds to each method's energy the zero-point and thermal terms of a rigid rotor and harmonic oscillator, with Grimme's free-rotor entropy for soft modes, at 1 mol/L. Each state is the lowest arrangement that was found for it, with no symmetry number or entropy of conformers, so values are for one bond. Changes of conformer and of hydrogen bonds, the moves of protons away from an intermediate's centre or within the reactants' and products' complexes, and a metal's uptake of water are all taken to be fast.", "barriers_and_rates": "The barrier is the largest rise in free energy along the path, from the separate reactants, their complex, or any intermediate that is reached before that rise's top. B3LYP-D4, with estimated thermal terms, judges which minima off the path are so reached. But where such a minimum seemed deep enough to raise the barrier, and its way in lay within about 30 kJ/mol of that top, ωB97M-V at 25 °C settles it for all methods. Every method's barrier is along the path that is lowest by ωB97M-V, which needn't be its own lowest. Rates are Eyring's, with no tunnelling or recrossing. The continuum is that of pure water at 25 °C at every temperature, which is a rough stand-in for a hot or concentrated bath, and its own entropy is counted in the energy. Bringing molecules together costs a gas's entropy here, so a barrier from the separate reactants probably grows too fast with temperature, by roughly 15 kJ/mol in 100 K, and these rates give no reliable activation energy."}, "known_errors": "These calculations missed their check against measurements, in every method. On 31 measured rates of molecules in water, ωB97M-V's barriers are 13 kJ/mol (17%) off on average, which is over a hundredfold in rate. It orders 49 of 53 clearly different pairs of molecules' rates rightly, but its differences are about as far off as the measured ones are large. Against 19 etch rates of Si, Ge and their compounds, each taken as one site's barrier, it's 27 kJ/mol (30%) off, and orders only 16 of 21 clear pairs rightly, so it doesn't predict selectivities. Its 22 activation energies are 30 kJ/mol (51%) too low on average. No molecule tested an oxidation, fluoride's attack on Si, or any bond of Si or Ge but Si–O, and nothing tested HfO₂, ZrO₂, a low-k film or any III–V compound but AlN. For Si–Si and Si–H bonds, ωB97M-V's barriers are 4 kJ/mol (5%) off on average against five etch rates of silicon, in baths with no oxidant. In our oxidations by peroxides, ωB97M-V is on average 14 kJ/mol (about 12% of the barrier) above CCSD(T) at 100 highest saddles whose O–O is over 1.7 Å, by up to 49, but on average level with it at 292 shorter ones. So a barrier with a long O–O is probably too high, and its choice between two mechanisms with unlike O–O lengths is unreliable. The products' complex is the lowest oxidised form that was found, which may lie further steps beyond the last saddle. In our own tests, three new searches in place of the one, with an earlier and less thorough way of following them up, moved 102 barriers by 4 kJ/mol (6%) on average, 13 of them by over 10, and by at most 26. Converging and vibrating the structures again in a triple-zeta basis on every atom moved 21 smaller cases' barriers by 1.2 kJ/mol (1.4%) on average, and by at most 4. The forces leave out the grid's response. Adding it, on a finer grid, moved 34 structures' free energies by 0.3 kJ/mol on average (0.4% of a typical barrier), and by at most 3.", "separate_reactants": {"about": "The zero of every level is the cluster alone at 1 mol/L, and the etchant together with its waters at 1 mol/L, each in the continuum. That leaves out the coming together of HF and H₂O₂ from a dilute bath, whose free energy is +10 kJ/mol by ωB97M-V at 1 mol/L, from three waters round each.", "cluster": {"centre": "Si2", "centre's_charge": 0.28, "centre's_neighbours": [{"atoms": "Si2–H7", "group": "H, which leaves", "length_ang": 1.488, "bond_order": 0.96, "charge": -0.12}, {"atoms": "Si2–Ge1", "group": "GeH₃", "length_ang": 2.391, "bond_order": 1.0, "charge": 0.23, "angle_from_the_leaving_atom": 110}, {"atoms": "Si2–Ge3", "group": "GeH₃", "length_ang": 2.39, "bond_order": 1.0, "charge": 0.23, "angle_from_the_leaving_atom": 110}, {"atoms": "Si2–H8", "group": "H", "length_ang": 1.488, "bond_order": 0.96, "charge": -0.12, "angle_from_the_leaving_atom": 108}], "highest_filled_eV": -9.557, "lowest_empty_eV": 1.316}, "etchant_with_its_waters": {"molecules": "H₂O₂ + HF + 3 H₂O", "highest_filled_eV": -10.851}}, "mechanism": "oxidation in several steps", "lowest_path_found": [{"point": "the reactants' complex", "molecules": "Ge₂SiH₈ + H₂O₂ + HF + 3 H₂O", "free_energy_at_25_C_kJ_per_mol": {"ωB97M-V": 25.1, "PBE0-D3(BJ)": 23.2, "r²SCAN-D4": 27.0, "LC-ωPBE-D3(BJ)": 21.0, "ωB97M-V in C-PCM": 40.2}, "energy_without_thermal_terms_by_ωB97M-V_kJ_per_mol": -20.7, "centre": "Si2", "centre's_charge": 0.28, "centre's_neighbours": [{"atoms": "Si2–H4", "group": "H, which leaves", "length_ang": 1.484, "bond_order": 0.96, "charge": -0.12}, {"atoms": "Si2–Ge1", "group": "GeH₃", "length_ang": 2.391, "bond_order": 1.0, "charge": 0.23, "angle_from_the_leaving_atom": 110}, {"atoms": "Si2–Ge3", "group": "GeH₃", "length_ang": 2.389, "bond_order": 1.0, "charge": 0.23, "angle_from_the_leaving_atom": 110}, {"atoms": "Si2–H14", "group": "H", "length_ang": 1.489, "bond_order": 0.96, "charge": -0.11, "angle_from_the_leaving_atom": 108}]}, {"point": "saddle 1", "what": "Between the two ends of its descents, Si2–O5 forms and H20 moves from O5 to F7.", "unstable_mode_per_cm": "206i", "that_mode_mostly_changes": ["O5–H20"], "free_energy_at_25_C_kJ_per_mol": {"ωB97M-V": 135.1, "PBE0-D3(BJ)": 135.2, "r²SCAN-D4": 129.7, "LC-ωPBE-D3(BJ)": 145.0, "ωB97M-V in C-PCM": 145.1}, "energy_without_thermal_terms_by_ωB97M-V_kJ_per_mol": 93.8, "centre": "Si2", "centre's_charge": 0.57, "centre's_neighbours": [{"atoms": "Si2–H4", "group": "H, which leaves", "length_ang": 1.496, "bond_order": 0.88, "charge": -0.17}, {"atoms": "Si2–Ge1", "group": "GeH₃", "length_ang": 2.397, "bond_order": 0.94, "charge": 0.17, "angle_from_the_leaving_atom": 119}, {"atoms": "Si2–Ge3", "group": "GeH₃", "length_ang": 2.532, "bond_order": 0.76, "charge": 0.01, "angle_from_the_leaving_atom": 92}, {"atoms": "Si2–O5", "group": "O(O)", "length_ang": 1.911, "bond_order": 0.36, "charge": -0.54, "hydrogen_bonds_accepted": 1, "angle_from_the_leaving_atom": 81}, {"atoms": "Si2–H14", "group": "H", "length_ang": 1.491, "bond_order": 0.9, "charge": -0.17, "angle_from_the_leaving_atom": 123}], "other_changing_bonds": [{"atoms": "O5–H20", "length_ang": 2.639, "bond_order": 0}, {"atoms": "F7–H20", "length_ang": 0.94, "bond_order": 0.73}], "other_imaginary_modes_counted_as_real_per_cm": ["46i"]}, {"point": "intermediate 1", "what": "an adduct", "molecules": "Ge₂SiH₉O₂⁻ + HF + H₃O⁺ + 2 H₂O", "free_energy_at_25_C_kJ_per_mol": {"ωB97M-V": 110.9, "PBE0-D3(BJ)": 102.4, "r²SCAN-D4": 95.3, "LC-ωPBE-D3(BJ)": 113.3, "ωB97M-V in C-PCM": 118.4}, "energy_without_thermal_terms_by_ωB97M-V_kJ_per_mol": 67.6, "centre": "Si2", "centre's_charge": 0.52, "centre's_neighbours": [{"atoms": "Si2–H4", "group": "H, which leaves", "length_ang": 1.494, "bond_order": 0.89, "charge": -0.16}, {"atoms": "Si2–Ge1", "group": "GeH₃", "length_ang": 2.395, "bond_order": 0.96, "charge": 0.18, "angle_from_the_leaving_atom": 120}, {"atoms": "Si2–Ge3", "group": "GeH₃", "length_ang": 2.5, "bond_order": 0.8, "charge": 0.05, "angle_from_the_leaving_atom": 94}, {"atoms": "Si2–O5", "group": "O(O)", "length_ang": 2.0, "bond_order": 0.31, "charge": -0.53, "hydrogen_bonds_accepted": 1, "angle_from_the_leaving_atom": 78}, {"atoms": "Si2–H14", "group": "H", "length_ang": 1.49, "bond_order": 0.91, "charge": -0.17, "angle_from_the_leaving_atom": 121}]}, {"point": "saddle 2", "what": "Between the two ends of its descents, H4–O5 forms, Si2–H4 breaks and O5–O6 breaks.", "unstable_mode_per_cm": "548i", "that_mode_mostly_changes": ["H4–O5", "O5–O6"], "free_energy_at_25_C_kJ_per_mol": {"ωB97M-V": 145.0, "PBE0-D3(BJ)": 130.5, "r²SCAN-D4": 101.3, "LC-ωPBE-D3(BJ)": 164.5, "ωB97M-V in C-PCM": 145.6}, "energy_without_thermal_terms_by_ωB97M-V_kJ_per_mol": 99.8, "centre": "Si2", "centre's_charge": 0.56, "centre's_neighbours": [{"atoms": "Si2–H4", "group": "H, which leaves", "length_ang": 1.543, "bond_order": 0.71, "charge": -0.12}, {"atoms": "Si2–Ge1", "group": "GeH₃", "length_ang": 2.394, "bond_order": 0.96, "charge": 0.18, "angle_from_the_leaving_atom": 121}, {"atoms": "Si2–Ge3", "group": "GeH₃", "length_ang": 2.475, "bond_order": 0.83, "charge": 0.09, "angle_from_the_leaving_atom": 91}, {"atoms": "Si2–O5", "group": "O(O)", "length_ang": 1.858, "bond_order": 0.41, "charge": -0.52, "hydrogen_bonds_accepted": 1, "angle_from_the_leaving_atom": 64}, {"atoms": "Si2–H14", "group": "H", "length_ang": 1.492, "bond_order": 0.9, "charge": -0.17, "angle_from_the_leaving_atom": 123}], "other_changing_bonds": [{"atoms": "H4–O5", "length_ang": 1.82, "bond_order": 0.15}, {"atoms": "O5–O6", "length_ang": 1.644, "bond_order": 0.75}]}, {"point": "the products' complex", "molecules": "Ge₂SiH₈O + HF + 4 H₂O", "free_energy_at_25_C_kJ_per_mol": {"ωB97M-V": -389.0, "PBE0-D3(BJ)": -389.2, "r²SCAN-D4": -390.2, "LC-ωPBE-D3(BJ)": -391.9, "ωB97M-V in C-PCM": -387.0}, "energy_without_thermal_terms_by_ωB97M-V_kJ_per_mol": -443.3, "centre": "Si2", "centre's_charge": 0.77, "centre's_neighbours": [{"atoms": "Si2–H4", "group": "H(O), which leaves", "length_ang": 2.3, "bond_order": 0, "charge": 0.39}, {"atoms": "Si2–Ge1", "group": "GeH₃", "length_ang": 2.396, "bond_order": 0.95, "charge": 0.18}, {"atoms": "Si2–Ge3", "group": "GeH₃", "length_ang": 2.396, "bond_order": 0.95, "charge": 0.19}, {"atoms": "Si2–O5", "group": "OH", "length_ang": 1.669, "bond_order": 0.74, "charge": -0.89, "hydrogen_bonds_accepted": 1}, {"atoms": "Si2–H14", "group": "H", "length_ang": 1.486, "bond_order": 0.93, "charge": -0.14}], "imaginary_modes_counted_as_real_per_cm": ["22i"]}], "barrier": {"at_25_C_kJ_per_mol": {"ωB97M-V": 145.0, "PBE0-D3(BJ)": 135.2, "r²SCAN-D4": 129.7, "LC-ωPBE-D3(BJ)": 164.5, "ωB97M-V in C-PCM": 145.6}, "range_over_the_methods_kJ_per_mol": 34.8, "that_range_as_percent_of_ωB97M-V's_barrier": 24, "by_ωB97M-V_it_runs": "from the separate reactants to saddle 2", "its_parts_by_ωB97M-V_kJ_per_mol": {"energy_in_a_vacuum": 123.1, "the_continuum": -23.3, "zero_point_energy": -4.1, "thermal_enthalpy": 1.9, "minus_T_times_entropy": 47.5}, "the_same_rise_by_the_structures'_B3LYP-D4_kJ_per_mol": 133.1}, "rates": [{"celsius": 25, "barrier_by_ωB97M-V_kJ_per_mol": 145.0, "log10_of_the_rate_per_second_with_1_mol_per_L_of_etchant_with_its_parts_together": {"ωB97M-V": -12.6, "PBE0-D3(BJ)": -10.9, "r²SCAN-D4": -9.9, "LC-ωPBE-D3(BJ)": -16.0, "ωB97M-V in C-PCM": -12.7}}, {"celsius": 80, "barrier_by_ωB97M-V_kJ_per_mol": 154.5, "log10_of_the_rate_per_second_with_1_mol_per_L_of_etchant_with_its_parts_together": {"ωB97M-V": -10.0, "PBE0-D3(BJ)": -8.4, "r²SCAN-D4": -7.5, "LC-ωPBE-D3(BJ)": -12.9, "ωB97M-V in C-PCM": -10.1}}], "another_path": {"mechanism": "oxidation in one step", "points": ["the reactants' complex", {"point": "saddle 3", "what": "Between the two ends of its descents, Si2–O5 forms, H4–O5 forms, Si2–H4 breaks, O5–O6 breaks, H19 moves from O8 to O6, H20 moves from O5 to F7 and H21 moves from F7 to O8.", "unstable_mode_per_cm": "613i", "that_mode_mostly_changes": ["H4–O5", "O5–O6"], "free_energy_at_25_C_kJ_per_mol": {"ωB97M-V": 159.8, "PBE0-D3(BJ)": 144.0, "r²SCAN-D4": 114.3, "LC-ωPBE-D3(BJ)": 178.5, "ωB97M-V in C-PCM": 164.6}, "energy_without_thermal_terms_by_ωB97M-V_kJ_per_mol": 116.7, "centre": "Si2", "centre's_charge": 0.49, "centre's_neighbours": [{"atoms": "Si2–H4", "group": "H, which leaves", "length_ang": 1.535, "bond_order": 0.73, "charge": -0.09}, {"atoms": "Si2–Ge1", "group": "GeH₃", "length_ang": 2.389, "bond_order": 0.97, "charge": 0.21, "angle_from_the_leaving_atom": 120}, {"atoms": "Si2–Ge3", "group": "GeH₃", "length_ang": 2.446, "bond_order": 0.87, "charge": 0.14, "angle_from_the_leaving_atom": 94}, {"atoms": "Si2–O5", "group": "O(O)", "length_ang": 1.999, "bond_order": 0.32, "charge": -0.47, "hydrogen_bonds_accepted": 2, "angle_from_the_leaving_atom": 59}, {"atoms": "Si2–H14", "group": "H", "length_ang": 1.485, "bond_order": 0.93, "charge": -0.14, "angle_from_the_leaving_atom": 119}], "other_changing_bonds": [{"atoms": "H4–O5", "length_ang": 1.792, "bond_order": 0.16}, {"atoms": "O5–O6", "length_ang": 1.666, "bond_order": 0.73}, {"atoms": "O5–H20", "length_ang": 1.511, "bond_order": 0.2}, {"atoms": "O6–H19", "length_ang": 1.088, "bond_order": 0.55}, {"atoms": "F7–H20", "length_ang": 0.989, "bond_order": 0.6}, {"atoms": "O8–H19", "length_ang": 1.383, "bond_order": 0.28}]}, "the products' complex"], "barrier_at_25_C_kJ_per_mol": {"ωB97M-V": 159.8, "PBE0-D3(BJ)": 144.0, "r²SCAN-D4": 114.3, "LC-ωPBE-D3(BJ)": 178.5, "ωB97M-V in C-PCM": 164.6}}, "rival_saddles": [{"between_the_same_states_as": "saddle 3", "point": "saddle 4", "what": "Between the two ends of its descents, Si2–O6 forms, H4–O6 forms, Si2–H4 breaks, O5–O6 breaks, H18 moves from O9 to O5, H19 moves from O6 to F7, H23 moves from O10 to O9 and H26 moves from F7 to O10.", "unstable_mode_per_cm": "784i", "that_mode_mostly_changes": ["H4–O6", "Si2–H4", "O5–O6"], "free_energy_at_25_C_kJ_per_mol": {"ωB97M-V": 160.3, "PBE0-D3(BJ)": 134.1, "r²SCAN-D4": 97.6, "LC-ωPBE-D3(BJ)": 178.0, "ωB97M-V in C-PCM": 168.7}, "energy_without_thermal_terms_by_ωB97M-V_kJ_per_mol": 114.8, "centre": "Si2", "centre's_charge": 0.34, "centre's_neighbours": [{"atoms": "Si2–H4", "group": "H, which leaves", "length_ang": 1.57, "bond_order": 0.67, "charge": -0.03}, {"atoms": "Si2–Ge1", "group": "GeH₃", "length_ang": 2.391, "bond_order": 0.99, "charge": 0.26, "angle_from_the_leaving_atom": 107}, {"atoms": "Si2–Ge3", "group": "GeH₃", "length_ang": 2.39, "bond_order": 1.0, "charge": 0.25, "angle_from_the_leaving_atom": 108}, {"atoms": "Si2–O6", "group": "OH(O)", "length_ang": 2.925, "bond_order": 0.11, "charge": -0.41, "hydrogen_bonds_accepted": 0, "angle_from_the_leaving_atom": 11}, {"atoms": "Si2–H14", "group": "H", "length_ang": 1.489, "bond_order": 0.95, "charge": -0.1, "angle_from_the_leaving_atom": 102}], "other_changing_bonds": [{"atoms": "H4–O6", "length_ang": 1.42, "bond_order": 0.26}, {"atoms": "O5–O6", "length_ang": 1.732, "bond_order": 0.66}, {"atoms": "O5–H18", "length_ang": 1.035, "bond_order": 0.64}, {"atoms": "O6–H19", "length_ang": 1.052, "bond_order": 0.62}, {"atoms": "F7–H19", "length_ang": 1.417, "bond_order": 0.22}, {"atoms": "O9–H18", "length_ang": 1.519, "bond_order": 0.2}]}, {"between_the_same_states_as": "saddle 2", "point": "saddle 5", "what": "Between the two ends of its descents, H4–O5 forms, Si2–H4 breaks, O5–O6 breaks and H18 moves from O9 to O6.", "unstable_mode_per_cm": "563i", "that_mode_mostly_changes": ["H4–O5", "O5–O6"], "free_energy_at_25_C_kJ_per_mol": {"ωB97M-V": 151.6, "PBE0-D3(BJ)": 135.6, "r²SCAN-D4": 110.6, "LC-ωPBE-D3(BJ)": 167.6, "ωB97M-V in C-PCM": 155.4}, "energy_without_thermal_terms_by_ωB97M-V_kJ_per_mol": 110.4, "centre": "Si2", "centre's_charge": 0.52, "centre's_neighbours": [{"atoms": "Si2–H4", "group": "H, which leaves", "length_ang": 1.532, "bond_order": 0.74, "charge": -0.11}, {"atoms": "Si2–Ge1", "group": "GeH₃", "length_ang": 2.393, "bond_order": 0.96, "charge": 0.19, "angle_from_the_leaving_atom": 122}, {"atoms": "Si2–Ge3", "group": "GeH₃", "length_ang": 2.46, "bond_order": 0.85, "charge": 0.12, "angle_from_the_leaving_atom": 93}, {"atoms": "Si2–O5", "group": "O(O)", "length_ang": 1.941, "bond_order": 0.36, "charge": -0.51, "hydrogen_bonds_accepted": 1, "angle_from_the_leaving_atom": 62}, {"atoms": "Si2–H14", "group": "H", "length_ang": 1.489, "bond_order": 0.91, "charge": -0.16, "angle_from_the_leaving_atom": 120}], "other_changing_bonds": [{"atoms": "H4–O5", "length_ang": 1.818, "bond_order": 0.14}, {"atoms": "O5–O6", "length_ang": 1.64, "bond_order": 0.75}, {"atoms": "O6–H18", "length_ang": 1.078, "bond_order": 0.56}, {"atoms": "O9–H18", "length_ang": 1.397, "bond_order": 0.27}]}], "net_reaction": {"about": "That bond's reaction with the neutral reagent, between separate molecules in the continuum with no explicit water, each at 1 mol/L but for water, which is pure. The path's own products may differ from these, as by taking up water. Against eight measured equilibria, ωB97M-V's net reactions are 28 kJ/mol (109%) too favourable for the four in which HF replaces a borate's OH, and 6 (47%) off on average for the rest.", "smiles": "OO + [GeH3][SiH2][GeH3] >> O + O[SiH]([GeH3])[GeH3]", "free_energy_at_25_C_kJ_per_mol": {"ωB97M-V": -401.6, "PBE0-D3(BJ)": -395.4, "r²SCAN-D4": -398.2, "LC-ωPBE-D3(BJ)": -402.0, "CCSD(T)": -413.0, "ωB97M-V in C-PCM": -399.1}, "energy_without_thermal_terms_by_ωB97M-V_kJ_per_mol": -418.6}, "starts_in_the_search": 10604, "series": ["Si–H, with H or GeH₃ on the centre, in which what changes is the number of GeH₃ groups on the centre", "MH–H with two M′H₃ groups, in which what changes is the elements M and M′", "SiH(GeH₃)₂–H with each etchant"], "structures_ang": {"the separate cluster": ["Ge -1.961 -0.333 0.190", "Si 0.163 0.576 0.803", "Ge 1.845 -0.081 -0.761", "H -2.370 0.162 -1.212", "H -1.897 -1.874 0.157", "H -3.062 0.081 1.189", "H 0.534 0.108 2.167", "H 0.075 2.062 0.844", "H 1.973 -1.617 -0.805", "H 3.225 0.506 -0.394", "H 1.476 0.410 -2.177"], "the reactants' complex": ["Ge -2.006 -0.143 -2.223", "Si -1.832 0.705 0.005", "Ge -2.438 -0.965 1.602", "H -0.443 1.164 0.257", "O 3.173 1.804 -0.001", "O 2.187 2.663 0.607", "F 1.404 1.098 2.663", "O 1.727 0.596 -1.987", "O 1.148 -1.682 -0.519", "O 1.306 -1.222 2.086", "H -1.370 -1.545 -2.331", "H -1.287 0.784 -3.228", "H -3.485 -0.259 -2.647", "H -2.734 1.880 0.153", "H -3.929 -1.334 1.459", "H -2.200 -0.477 3.047", "H -1.607 -2.247 1.389", "H 1.302 -0.880 -1.072", "H 1.869 2.116 1.365", "H 2.238 0.409 -2.792", "H 0.950 1.093 -2.293", "H 2.662 1.384 -0.740", "H 0.281 -2.017 -0.797", "H 1.211 -1.374 1.098", "H 0.532 -1.645 2.493", "H 1.341 0.094 2.405"], "saddle 1": ["Ge 0.959 -2.337 -1.719", "Si -0.845 -0.902 -1.064", "Ge -2.578 -2.298 -2.270", "H -1.162 0.295 -1.903", "O 0.345 0.347 -0.240", "O 0.961 -0.177 0.971", "F 3.183 0.811 -1.638", "O 0.151 2.978 0.221", "O 1.033 2.001 2.394", "O -0.687 2.056 4.309", "H 0.907 -3.732 -1.052", "H 2.361 -1.752 -1.355", "H 0.984 -2.580 -3.246", "H -1.495 -1.160 0.253", "H -2.452 -2.402 -3.830", "H -2.697 -3.804 -1.852", "H -4.058 -1.801 -2.099", "H 1.849 -0.450 0.675", "H 1.057 1.077 1.976", "H 2.654 0.050 -1.482", "H 0.802 3.470 -0.304", "H 0.187 2.037 -0.112", "H 0.691 2.576 1.608", "H 0.331 2.007 3.140", "H -0.981 1.166 4.568", "H -1.500 2.521 4.053"], "intermediate 1": ["Ge 2.629 0.384 1.843", "Si 1.631 0.209 -0.327", "Ge 3.609 -0.894 -1.386", "H 1.656 1.372 -1.264", "O 0.036 1.251 0.281", "O -0.787 0.647 1.318", "F -3.889 1.191 -0.937", "O -3.918 -1.343 -0.181", "O -1.679 -1.698 0.804", "O -1.689 1.825 -1.557", "H 1.642 0.813 2.964", "H 3.763 1.435 1.833", "H 3.262 -0.952 2.297", "H 0.737 -0.958 -0.571", "H 3.997 -2.295 -0.808", "H 3.449 -1.183 -2.916", "H 4.960 -0.107 -1.326", "H -1.270 -0.777 1.003", "H -1.637 2.782 -1.709", "H -0.250 0.738 2.129", "H -3.969 -0.392 -0.460", "H -4.612 -1.465 0.487", "H -1.109 -2.131 0.142", "H -2.658 -1.554 0.374", "H -1.005 1.612 -0.830", "H -2.900 1.491 -1.203"], "saddle 2": ["Ge -2.952 1.091 0.780", "Si -1.164 0.932 -0.803", "Ge -2.246 2.135 -2.677", "H -0.997 -0.328 -1.678", "O -0.250 -0.487 -0.027", "O 0.371 -0.336 1.488", "F 2.524 -3.358 -0.022", "O 2.724 0.708 0.905", "O 0.801 -2.795 2.008", "O 2.163 -1.221 -1.038", "H -3.413 2.558 0.950", "H -4.185 0.297 0.286", "H -2.603 0.551 2.187", "H -0.073 1.924 -0.572", "H -3.552 1.466 -3.197", "H -2.654 3.603 -2.350", "H -1.342 2.251 -3.941", "H 1.215 -1.012 -0.831", "H 0.551 -1.328 1.726", "H 2.392 -2.431 -0.482", "H 3.405 0.642 1.595", "H 2.693 1.648 0.661", "H 1.220 -2.932 2.873", "H 1.457 -3.108 1.344", "H 1.272 0.087 1.311", "H 2.641 -0.557 -0.495"], "the products' complex": ["Ge 0.179 -2.190 -1.690", "Si 1.478 -1.469 0.189", "Ge 1.307 -3.065 1.968", "H 0.025 0.171 0.887", "O 0.995 0.046 0.699", "O -2.007 1.034 -1.640", "F -1.716 3.104 1.480", "O -1.633 0.418 1.061", "O -0.796 3.282 -0.708", "O 1.739 2.455 -0.371", "H -1.283 -2.453 -1.271", "H 0.746 -3.496 -2.286", "H 0.162 -1.120 -2.806", "H 2.900 -1.307 -0.211", "H 1.778 -4.458 1.498", "H 2.158 -2.656 3.190", "H -0.160 -3.193 2.434", "H 1.551 1.556 -0.005", "H -1.449 0.488 -2.215", "H -1.768 1.336 1.386", "H -2.111 -0.164 1.671", "H -1.946 0.618 -0.752", "H -1.298 3.220 0.509", "H -1.219 2.514 -1.178", "H 0.167 3.032 -0.632", "H 2.203 2.296 -1.208"], "saddle 3": ["Ge -0.538 -3.114 0.333", "Si -0.950 -0.945 1.247", "Ge -1.394 -1.459 3.597", "H 0.231 -0.017 1.564", "O 0.023 0.008 -0.216", "O -0.319 -0.018 -1.846", "F 2.496 -0.342 -0.305", "O 1.670 1.096 -2.795", "O -0.293 2.773 0.048", "O 1.301 3.608 -1.997", "H -0.414 -3.081 -1.209", "H -1.671 -4.099 0.697", "H 0.780 -3.692 0.893", "H -2.244 -0.340 0.843", "H -1.685 -0.194 4.449", "H -0.203 -2.172 4.290", "H -2.620 -2.393 3.779", "H -0.245 -0.972 -2.047", "H 0.549 0.467 -2.287", "H 1.517 -0.211 -0.243", "H 2.405 0.758 -2.254", "H 1.584 2.065 -2.551", "H -1.239 2.945 -0.079", "H -0.203 1.794 -0.020", "H 0.668 3.400 -1.261", "H 0.794 4.137 -2.632"], "saddle 4": ["Ge -2.328 0.647 2.826", "Si -2.432 0.435 0.447", "Ge -2.262 -1.788 -0.416", "H -1.234 1.266 -0.136", "O 1.587 1.857 -1.404", "O 0.059 1.467 -0.688", "F 0.958 -0.192 0.903", "O 3.053 1.336 0.673", "O 1.838 -0.260 -2.808", "O 1.590 -2.045 -0.815", "H -2.176 2.127 3.225", "H -1.138 -0.157 3.377", "H -3.635 0.095 3.430", "H -3.615 1.142 -0.117", "H -1.850 -1.751 -1.900", "H -3.635 -2.478 -0.291", "H -1.222 -2.595 0.380", "H 1.723 1.019 -1.997", "H 0.436 0.751 -0.016", "H 3.072 2.031 1.350", "H 2.347 0.697 0.963", "H 2.236 1.764 -0.619", "H 1.766 -0.993 -2.134", "H 2.715 -0.355 -3.209", "H 0.822 -2.628 -0.915", "H 1.325 -1.392 -0.111"], "saddle 5": ["Ge 2.630 0.056 1.942", "Si 1.686 -0.007 -0.255", "Ge 3.675 -0.667 -1.543", "H 1.470 1.260 -1.089", "O 0.169 1.126 0.174", "O -0.952 0.872 1.344", "F -3.845 1.299 -0.947", "O -4.047 -1.310 -0.166", "O -1.696 -1.474 1.082", "O -1.604 1.528 -1.784", "H 1.575 0.346 3.040", "H 3.708 1.158 2.046", "H 3.311 -1.285 2.295", "H 0.853 -1.215 -0.510", "H 4.295 -2.020 -1.090", "H 3.396 -0.835 -3.065", "H 4.837 0.362 -1.460", "H -1.252 -0.157 1.230", "H -1.445 2.414 -2.146", "H -0.418 0.934 2.160", "H -4.073 -0.368 -0.446", "H -4.801 -1.418 0.435", "H -1.089 -1.956 0.497", "H -2.581 -1.461 0.614", "H -0.920 1.397 -1.065", "H -2.882 1.420 -1.296"]}, "run_times": ["search by a learned potential (OrbMol-v2) plus a model of solvation, 2 runs (26 atoms): 349 to 969 s each on 32 vCPUs (AMD EPYC).", "convergence of saddles, with the descents to their ends, by B3LYP-D4 in C-PCM water, in PySCF, 5 runs (26 atoms): 927 to 3,151 s each on 8 vCPUs (AMD EPYC, Intel Xeon).", "relaxation of the lowest candidates by B3LYP-D4 in C-PCM water, in PySCF, 5 runs (26 atoms): 77 to 2,443 s each on 8 vCPUs (AMD EPYC, Intel Xeon).", "vibrations by B3LYP-D4 in C-PCM water, in PySCF, 8 runs (26 atoms): 787 to 1,190 s each on 16 vCPUs (AMD EPYC, Intel Xeon).", "def2-TZVPD single points in PySCF, in four functionals in SMD water, and in ωB97M-V also in C-PCM and a vacuum, 16 runs (3 to 26 atoms): 18 to 1,337 s each on 4 vCPUs (AMD EPYC, Intel Xeon).", "search by a learned potential (OrbMol-v2) plus a model of solvation, 4 runs (11 to 15 atoms): 15 to 381 s each on 16 vCPUs (AMD EPYC, Intel Xeon).", "relaxation of the lowest candidates by B3LYP-D4 in C-PCM water, in PySCF, 6 runs (3 to 15 atoms): 17 to 161 s each on 4 vCPUs (AMD EPYC).", "vibrations by B3LYP-D4 in C-PCM water, in PySCF, 6 runs (3 to 15 atoms): 7 to 336 s each on 4 vCPUs (AMD EPYC).", "search by a learned potential (OrbMol-v2) plus a model of solvation, 2 runs (3 to 4 atoms): 10 to 60 s each on 4 vCPUs (AMD EPYC)."]}